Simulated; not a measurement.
{"series": "Core levels of the products of the adsorption of benzaldehyde on H-ended (100) faces", "what_changes": "the semiconductor", "about": "These values are gathered from the members' own records, and the series may have further members that aren't given here. A pair of members is compared in the methods that have both. The methods disagree on it if two put it in opposite orders, each by more than any stated margin, and it's otherwise too close to tell if one is within that margin. Signs are counted likewise. A percentage is null where the mean size is within the margin. Agreement between methods doesn't show that they're right.", "quantities": [{"quantity": "O 1s binding energy from the clean face's vacuum level, in eV", "methods_and_checks": ["Plane-wave PAW DFT in VASP 6.6.1, as the difference of total energies with and without a core hole, corrected on a surface for the hole's periodic images. Each functional takes the same structure, which r²SCAN+rVV10 in our DFT code relaxed, mostly from a learned potential's proposal. Each element's binding energies are tied to one measured line, so the functionals' agreement on their size shows little, and it's their changes between members that test them. The runs have a frozen core, and on our test molecules r²SCAN's 2p shifts of Al, Si, P and S were on average 6 to 7% larger than all-electron PySCF's, by up to 0.6 eV, and some metals' were off by as large a share or more. A small shift whose initial- and final-state parts nearly cancel can be off by a larger one. A member with unlike atoms of an element gives the sort that its note names. Unless the quantity names an element, that atom can be of another element from one member to the next, as the one that binds comes first. Outside metals each face has its own zero, its vacuum level, so a change of binding energy between faces includes that of their potentials, and spectra wouldn't show it as it stands. Members can differ in their site and coverage, and their own records have the known errors."], "members": [{"member": "Si(100)-(2×1), with one H on each dimer atom", "note": "1s of O in C7H7O, bonded to C, and to Si of the surface; its sort is unchecked against measurements", "r²SCAN": 536.29, "HSE06": 536.24, "PBEsol": 536.37}, {"member": "Si₀.₅Ge₀.₅(100)-(2×1), with one H on each dimer atom", "note": "1s of O in C7H7O, bonded to C, and to Si of the surface; its sort is unchecked against measurements", "r²SCAN": 536.41, "HSE06": 536.35, "PBEsol": 536.48}], "agreement": {"margin": 0.1, "all methods": {"on_each_member's_sign": {"agree": 2, "disagree": 0}, "on_each_pair's_order": {"agree": 1, "disagree": 0}}, "HSE06 against r²SCAN": {"on_each_member's_sign": {"agree": 2, "disagree": 0}, "on_each_pair's_order": {"agree": 1, "disagree": 0}, "mean_difference": -0.055, "mean_absolute_difference_as_percent_of_the_mean_size": 0.0, "mean_absolute_difference_in_changes_between_members_as_percent_of_their_mean_size": 8.3}, "PBEsol against r²SCAN": {"on_each_member's_sign": {"agree": 2, "disagree": 0}, "on_each_pair's_order": {"agree": 1, "disagree": 0}, "mean_difference": 0.075, "mean_absolute_difference_as_percent_of_the_mean_size": 0.0, "mean_absolute_difference_in_changes_between_members_as_percent_of_their_mean_size": 8.3}}}, {"quantity": "shift from free benzaldehyde's O bonded to C, in eV", "methods_and_checks": ["Plane-wave PAW DFT in VASP 6.6.1, as the difference of total energies with and without a core hole, corrected on a surface for the hole's periodic images. Each functional takes the same structure, which r²SCAN+rVV10 in our DFT code relaxed, mostly from a learned potential's proposal. Each element's binding energies are tied to one measured line, so the functionals' agreement on their size shows little, and it's their changes between members that test them. The runs have a frozen core, and on our test molecules r²SCAN's 2p shifts of Al, Si, P and S were on average 6 to 7% larger than all-electron PySCF's, by up to 0.6 eV, and some metals' were off by as large a share or more. A small shift whose initial- and final-state parts nearly cancel can be off by a larger one. A member with unlike atoms of an element gives the sort that its note names. Unless the quantity names an element, that atom can be of another element from one member to the next, as the one that binds comes first. Outside metals each face has its own zero, its vacuum level, so a change of binding energy between faces includes that of their potentials, and spectra wouldn't show it as it stands. Members can differ in their site and coverage, and their own records have the known errors."], "members": [{"member": "Si(100)-(2×1), with one H on each dimer atom", "note": "1s of O in C7H7O, bonded to C, and to Si of the surface; counted from free benzaldehyde's O bonded to C; its sort is unchecked against measurements", "r²SCAN": -1.1, "HSE06": -1.16, "PBEsol": -1.13}, {"member": "Si₀.₅Ge₀.₅(100)-(2×1), with one H on each dimer atom", "note": "1s of O in C7H7O, bonded to C, and to Si of the surface; counted from free benzaldehyde's O bonded to C; its sort is unchecked against measurements", "r²SCAN": -0.99, "HSE06": -1.05, "PBEsol": -1.02}], "agreement": {"margin": 0.1, "all methods": {"on_each_member's_sign": {"agree": 2, "disagree": 0}, "on_each_pair's_order": {"agree": 1, "disagree": 0}}, "HSE06 against r²SCAN": {"on_each_member's_sign": {"agree": 2, "disagree": 0}, "on_each_pair's_order": {"agree": 1, "disagree": 0}, "mean_difference": -0.06, "mean_absolute_difference_as_percent_of_the_mean_size": 5.7, "mean_absolute_difference_in_changes_between_members_as_percent_of_their_mean_size": 0.0}, "PBEsol against r²SCAN": {"on_each_member's_sign": {"agree": 2, "disagree": 0}, "on_each_pair's_order": {"agree": 1, "disagree": 0}, "mean_difference": -0.03, "mean_absolute_difference_as_percent_of_the_mean_size": 2.9, "mean_absolute_difference_in_changes_between_members_as_percent_of_their_mean_size": 0.0}}}, {"quantity": "C 1s binding energy from the clean face's vacuum level, in eV", "methods_and_checks": ["Plane-wave PAW DFT in VASP 6.6.1, as the difference of total energies with and without a core hole, corrected on a surface for the hole's periodic images. Each functional takes the same structure, which r²SCAN+rVV10 in our DFT code relaxed, mostly from a learned potential's proposal. Each element's binding energies are tied to one measured line, so the functionals' agreement on their size shows little, and it's their changes between members that test them. The runs have a frozen core, and on our test molecules r²SCAN's 2p shifts of Al, Si, P and S were on average 6 to 7% larger than all-electron PySCF's, by up to 0.6 eV, and some metals' were off by as large a share or more. A small shift whose initial- and final-state parts nearly cancel can be off by a larger one. A member with unlike atoms of an element gives the sort that its note names. Unless the quantity names an element, that atom can be of another element from one member to the next, as the one that binds comes first. Outside metals each face has its own zero, its vacuum level, so a change of binding energy between faces includes that of their potentials, and spectra wouldn't show it as it stands. Members can differ in their site and coverage, and their own records have the known errors."], "members": [{"member": "Si(100)-(2×1), with one H on each dimer atom", "note": "1s of C in C7H7O, bonded to 2 H, O and C; its sort is unchecked against measurements", "r²SCAN": 290.99, "HSE06": 291.03, "PBEsol": 290.93}, {"member": "Si₀.₅Ge₀.₅(100)-(2×1), with one H on each dimer atom", "note": "1s of C in C7H7O, bonded to 2 H, O and C; its sort is unchecked against measurements", "r²SCAN": 291.12, "HSE06": 291.15, "PBEsol": 291.06}], "agreement": {"margin": 0.1, "all methods": {"on_each_member's_sign": {"agree": 2, "disagree": 0}, "on_each_pair's_order": {"agree": 1, "disagree": 0}}, "HSE06 against r²SCAN": {"on_each_member's_sign": {"agree": 2, "disagree": 0}, "on_each_pair's_order": {"agree": 1, "disagree": 0}, "mean_difference": 0.035, "mean_absolute_difference_as_percent_of_the_mean_size": 0.0, "mean_absolute_difference_in_changes_between_members_as_percent_of_their_mean_size": 7.7}, "PBEsol against r²SCAN": {"on_each_member's_sign": {"agree": 2, "disagree": 0}, "on_each_pair's_order": {"agree": 1, "disagree": 0}, "mean_difference": -0.06, "mean_absolute_difference_as_percent_of_the_mean_size": 0.0, "mean_absolute_difference_in_changes_between_members_as_percent_of_their_mean_size": 0.0}}}, {"quantity": "shift from free benzaldehyde's C bonded to H, O and C, in eV", "methods_and_checks": ["Plane-wave PAW DFT in VASP 6.6.1, as the difference of total energies with and without a core hole, corrected on a surface for the hole's periodic images. Each functional takes the same structure, which r²SCAN+rVV10 in our DFT code relaxed, mostly from a learned potential's proposal. Each element's binding energies are tied to one measured line, so the functionals' agreement on their size shows little, and it's their changes between members that test them. The runs have a frozen core, and on our test molecules r²SCAN's 2p shifts of Al, Si, P and S were on average 6 to 7% larger than all-electron PySCF's, by up to 0.6 eV, and some metals' were off by as large a share or more. A small shift whose initial- and final-state parts nearly cancel can be off by a larger one. A member with unlike atoms of an element gives the sort that its note names. Unless the quantity names an element, that atom can be of another element from one member to the next, as the one that binds comes first. Outside metals each face has its own zero, its vacuum level, so a change of binding energy between faces includes that of their potentials, and spectra wouldn't show it as it stands. Members can differ in their site and coverage, and their own records have the known errors."], "members": [{"member": "Si(100)-(2×1), with one H on each dimer atom", "note": "1s of C in C7H7O, bonded to 2 H, O and C; counted from free benzaldehyde's C bonded to H, O and C; its sort is unchecked against measurements", "r²SCAN": -2.04, "HSE06": -2.22, "PBEsol": -2.05}, {"member": "Si₀.₅Ge₀.₅(100)-(2×1), with one H on each dimer atom", "note": "1s of C in C7H7O, bonded to 2 H, O and C; counted from free benzaldehyde's C bonded to H, O and C; its sort is unchecked against measurements", "r²SCAN": -1.92, "HSE06": -2.1, "PBEsol": -1.93}], "agreement": {"margin": 0.1, "all methods": {"on_each_member's_sign": {"agree": 2, "disagree": 0}, "on_each_pair's_order": {"agree": 1, "disagree": 0}}, "HSE06 against r²SCAN": {"on_each_member's_sign": {"agree": 2, "disagree": 0}, "on_each_pair's_order": {"agree": 1, "disagree": 0}, "mean_difference": -0.18, "mean_absolute_difference_as_percent_of_the_mean_size": 9.1, "mean_absolute_difference_in_changes_between_members_as_percent_of_their_mean_size": 0.0}, "PBEsol against r²SCAN": {"on_each_member's_sign": {"agree": 2, "disagree": 0}, "on_each_pair's_order": {"agree": 1, "disagree": 0}, "mean_difference": -0.01, "mean_absolute_difference_as_percent_of_the_mean_size": 0.5, "mean_absolute_difference_in_changes_between_members_as_percent_of_their_mean_size": 0.0}}}, {"quantity": "shift from free benzaldehyde's C bonded to H and 2 C, in eV", "methods_and_checks": ["Plane-wave PAW DFT in VASP 6.6.1, as the difference of total energies with and without a core hole, corrected on a surface for the hole's periodic images. Each functional takes the same structure, which r²SCAN+rVV10 in our DFT code relaxed, mostly from a learned potential's proposal. Each element's binding energies are tied to one measured line, so the functionals' agreement on their size shows little, and it's their changes between members that test them. The runs have a frozen core, and on our test molecules r²SCAN's 2p shifts of Al, Si, P and S were on average 6 to 7% larger than all-electron PySCF's, by up to 0.6 eV, and some metals' were off by as large a share or more. A small shift whose initial- and final-state parts nearly cancel can be off by a larger one. A member with unlike atoms of an element gives the sort that its note names. Unless the quantity names an element, that atom can be of another element from one member to the next, as the one that binds comes first. Outside metals each face has its own zero, its vacuum level, so a change of binding energy between faces includes that of their potentials, and spectra wouldn't show it as it stands. Members can differ in their site and coverage, and their own records have the known errors."], "members": [{"member": "Si(100)-(2×1), with one H on each dimer atom", "note": "1s of C in C7H7O, bonded to H and 2 C; counted from free benzaldehyde's C bonded to H and 2 C (the mean of 5 such atoms, at 290.73 eV in r²SCAN, which lie from 290.63 to 290.79); its sort is unchecked against measurements", "r²SCAN": -1.64, "HSE06": -1.65, "PBEsol": -1.67}, {"member": "Si₀.₅Ge₀.₅(100)-(2×1), with one H on each dimer atom", "note": "1s of C in C7H7O, bonded to H and 2 C; counted from free benzaldehyde's C bonded to H and 2 C (the mean of 5 such atoms, at 290.73 eV in r²SCAN, which lie from 290.63 to 290.79); its sort is unchecked against measurements", "r²SCAN": -1.52, "HSE06": -1.53, "PBEsol": -1.56}], "agreement": {"margin": 0.1, "all methods": {"on_each_member's_sign": {"agree": 2, "disagree": 0}, "on_each_pair's_order": {"agree": 1, "disagree": 0}}, "HSE06 against r²SCAN": {"on_each_member's_sign": {"agree": 2, "disagree": 0}, "on_each_pair's_order": {"agree": 1, "disagree": 0}, "mean_difference": -0.01, "mean_absolute_difference_as_percent_of_the_mean_size": 0.6, "mean_absolute_difference_in_changes_between_members_as_percent_of_their_mean_size": 0.0}, "PBEsol against r²SCAN": {"on_each_member's_sign": {"agree": 2, "disagree": 0}, "on_each_pair's_order": {"agree": 1, "disagree": 0}, "mean_difference": -0.035, "mean_absolute_difference_as_percent_of_the_mean_size": 2.2, "mean_absolute_difference_in_changes_between_members_as_percent_of_their_mean_size": 8.3}}}, {"quantity": "shift from free benzaldehyde's C bonded to 3 C, in eV", "methods_and_checks": ["Plane-wave PAW DFT in VASP 6.6.1, as the difference of total energies with and without a core hole, corrected on a surface for the hole's periodic images. Each functional takes the same structure, which r²SCAN+rVV10 in our DFT code relaxed, mostly from a learned potential's proposal. Each element's binding energies are tied to one measured line, so the functionals' agreement on their size shows little, and it's their changes between members that test them. The runs have a frozen core, and on our test molecules r²SCAN's 2p shifts of Al, Si, P and S were on average 6 to 7% larger than all-electron PySCF's, by up to 0.6 eV, and some metals' were off by as large a share or more. A small shift whose initial- and final-state parts nearly cancel can be off by a larger one. A member with unlike atoms of an element gives the sort that its note names. Unless the quantity names an element, that atom can be of another element from one member to the next, as the one that binds comes first. Outside metals each face has its own zero, its vacuum level, so a change of binding energy between faces includes that of their potentials, and spectra wouldn't show it as it stands. Members can differ in their site and coverage, and their own records have the known errors."], "members": [{"member": "Si(100)-(2×1), with one H on each dimer atom", "note": "1s of C in C7H7O, bonded to 3 C; counted from free benzaldehyde's C bonded to 3 C; its sort is unchecked against measurements", "r²SCAN": -1.44, "HSE06": -1.46, "PBEsol": -1.46}, {"member": "Si₀.₅Ge₀.₅(100)-(2×1), with one H on each dimer atom", "note": "1s of C in C7H7O, bonded to 3 C; counted from free benzaldehyde's C bonded to 3 C; its sort is unchecked against measurements", "r²SCAN": -1.41, "HSE06": -1.41, "PBEsol": -1.42}], "agreement": {"margin": 0.1, "all methods": {"on_each_member's_sign": {"agree": 2, "disagree": 0}, "on_each_pair's_order": {"agree": 0, "disagree": 0, "too_close_to_tell": 1}}, "HSE06 against r²SCAN": {"on_each_member's_sign": {"agree": 2, "disagree": 0}, "on_each_pair's_order": {"agree": 0, "disagree": 0, "too_close_to_tell": 1}, "mean_difference": -0.01, "mean_absolute_difference_as_percent_of_the_mean_size": 0.7, "mean_absolute_difference_in_changes_between_members_as_percent_of_their_mean_size": null}, "PBEsol against r²SCAN": {"on_each_member's_sign": {"agree": 2, "disagree": 0}, "on_each_pair's_order": {"agree": 0, "disagree": 0, "too_close_to_tell": 1}, "mean_difference": -0.015, "mean_absolute_difference_as_percent_of_the_mean_size": 1.1, "mean_absolute_difference_in_changes_between_members_as_percent_of_their_mean_size": null}}}, {"quantity": "shift from the substrate's own line, of a surface atom that the species has changed, in eV", "methods_and_checks": ["Plane-wave PAW DFT in VASP 6.6.1, as the difference of total energies with and without a core hole, corrected on a surface for the hole's periodic images. Each functional takes the same structure, which r²SCAN+rVV10 in our DFT code relaxed, mostly from a learned potential's proposal. Each element's binding energies are tied to one measured line, so the functionals' agreement on their size shows little, and it's their changes between members that test them. The runs have a frozen core, and on our test molecules r²SCAN's 2p shifts of Al, Si, P and S were on average 6 to 7% larger than all-electron PySCF's, by up to 0.6 eV, and some metals' were off by as large a share or more. A small shift whose initial- and final-state parts nearly cancel can be off by a larger one. A member with unlike atoms of an element gives the sort that its note names. Unless the quantity names an element, that atom can be of another element from one member to the next, as the one that binds comes first. Outside metals each face has its own zero, its vacuum level, so a change of binding energy between faces includes that of their potentials, and spectra wouldn't show it as it stands. Members can differ in their site and coverage, and their own records have the known errors."], "members": [{"member": "Si(100)-(2×1), with one H on each dimer atom", "note": "2p3/2 of surface Si bonded to 3 Si, and to O of the species; its sort is unchecked against measurements", "r²SCAN": 0.86, "HSE06": 0.87, "PBEsol": 0.77}, {"member": "Si₀.₅Ge₀.₅(100)-(2×1), with one H on each dimer atom", "note": "2p3/2 of surface Si bonded to Si and 2 Ge, and to O of the species; its sort is unchecked against measurements", "r²SCAN": 0.84, "HSE06": 0.85, "PBEsol": 0.75}], "agreement": {"margin": 0.1, "all methods": {"on_each_member's_sign": {"agree": 2, "disagree": 0}, "on_each_pair's_order": {"agree": 0, "disagree": 0, "too_close_to_tell": 1}}, "HSE06 against r²SCAN": {"on_each_member's_sign": {"agree": 2, "disagree": 0}, "on_each_pair's_order": {"agree": 0, "disagree": 0, "too_close_to_tell": 1}, "mean_difference": 0.01, "mean_absolute_difference_as_percent_of_the_mean_size": 1.2, "mean_absolute_difference_in_changes_between_members_as_percent_of_their_mean_size": null}, "PBEsol against r²SCAN": {"on_each_member's_sign": {"agree": 2, "disagree": 0}, "on_each_pair's_order": {"agree": 0, "disagree": 0, "too_close_to_tell": 1}, "mean_difference": -0.09, "mean_absolute_difference_as_percent_of_the_mean_size": 10.6, "mean_absolute_difference_in_changes_between_members_as_percent_of_their_mean_size": null}}}]}